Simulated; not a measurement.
{"formula": "C24H24MnN6O10", "space_group": "P-1", "property": "magnetic ordering temperature, exchange couplings and magnons", "method": {"name": "r²SCAN+rVV10 fit to collinear orders' energies, with a classical Monte Carlo", "program": "The DFT code and UppASD 6.0.2", "known_error": "On insulators in our tests, it came within a quarter of the measured ordering temperature for 8 of 17, and was mostly too high."}, "notes": ["These values belong to the calculated collinear order, which may well not be the real one, and another order would have others.", "The couplings are from the energies of collinear orders, with the relaxed crystal held. 12 runs were made, in cells of up to 130 atoms. The k-meshes have 8 to 12 points.", "The Curie–Weiss temperature is much rougher than an ordering temperature, and can have the wrong sign where couplings compete.", "With the same couplings, quantum spins S would have mean-field and Curie–Weiss temperatures (S + 1)/S times as large as these classical ones.", "For Cr, Mn, Fe and Ni, r²SCAN's couplings are about 1.2 to 2.2 times too strong (judging by Alaei et al., arXiv:2504.15764). Classical spins order too low, which partly hides that in the temperature.", "The remaining notes are on the crystal's structure and ground state.", "Without a U, the gap in r²SCAN+rVV10 of a compound with moments on an open d shell can be several times too narrow.", "r²SCAN+rVV10 can choose the wrong magnetic order, or give one to a crystal that really has none."], "caution": "Some of these results are doubtful; see the notes after them.", "values": {"curie_temperature_K": null}, "structure": {"cell": {"a": 7.311, "b": 8.94, "c": 10.068, "alpha": 74.75, "beta": 71.91, "gamma": 81.34}, "sites": [["N", "2i", 0.0759, 0.848, 0.8467], ["N", "2i", 0.2304, 0.5439, 0.5696], ["N", "2i", 0.3452, 0.1953, 0.8229], ["H", "2i", 0.0469, 0.0251, 0.674], ["H", "2i", 0.1146, 0.6547, 1.0031], ["H", "2i", 0.1317, 0.8586, 0.4996], ["H", "2i", 0.164, 0.7886, 0.2071], ["H", "2i", 0.2019, 0.4718, 0.8434], ["H", "2i", 0.2924, 0.4402, 0.6134], ["H", "2i", 0.2854, 0.5795, 0.16], ["H", "2i", 0.2828, 0.2496, 0.5568], ["H", "2i", 0.3349, 0.8788, 0.094], ["H", "2i", 0.3963, 0.3676, 0.03], ["H", "2i", 0.3985, 0.0415, 0.4266], ["H", "2i", 0.4523, 0.0989, 0.1634], ["Mn", "1a", 0, 0, 0], ["C", "2i", 0.0815, 0.9012, 0.708], ["C", "2i", 0.1196, 0.6954, 0.8908], ["C", "2i", 0.1291, 0.8086, 0.6099], ["C", "2i", 0.1688, 0.5938, 0.8015], ["C", "2i", 0.1749, 0.6495, 0.6567], ["C", "2i", 0.2055, 0.5628, 0.4369], ["C", "2i", 0.279, 0.4304, 0.3662], ["C", "2i", 0.3094, 0.4612, 0.2178], ["C", "2i", 0.3121, 0.2781, 0.4412], ["C", "2i", 0.3718, 0.3426, 0.1454], ["C", "2i", 0.3754, 0.1598, 0.3678], ["C", "2i", 0.4049, 0.1913, 0.2203], ["O", "2i", 0.1242, 0.6821, 0.3801], ["O", "2i", 0.1734, 0.1834, 0.8252], ["O", "2i", 0.2025, 0.8557, 0.1101], ["O", "2i", 0.4082, 0.1148, 0.9231], ["O", "2i", 0.4466, 0.2877, 0.7216]], "relaxed_in": "r²SCAN+rVV10", "starting_structure": "a measured one from the Crystallography Open Database"}, "ground_state": {"method": "r²SCAN+rVV10", "program": "dft", "energy_above_hull_meV_per_atom": 302, "magnetic_order": "ferromagnetic", "kind_of_order_is_decided_in_this_method": false}, "notes_on_the_results": {"notes": ["The fit is too poor for any of the figures below to be given as a value. Such a misfit comes from couplings of more than two spins, from orbitals that are filled differently in different orders, or from longer couplings than could be fitted.", "They are fitted to E = −Σ J e·e over pairs of unit vectors, so a positive J favours parallel spins. There are 3 couplings, out to 10.1 Å, which take in those of longer bonds. Of the couplings, 1 is too small to tell from none, and taken as none. The fit misses the energies by 0.00 meV per spin, where those energies span 0.04 meV per spin. The spins are Mn 5.0 μB, by the orders' net moments.", "The chief couplings in meV, each with the first atom's number of such neighbours: Mn–Mn 0.00 (2 at 7.31 Å), −0.01 (2 at 10.07 Å).", "All of one atom's couplings add up to: Mn −0.04 meV.", "Cooled in UppASD, the model ends in a spiral or canted state, 0.04 meV per spin below this order. In that state the Mn–Mn pairs at 7.31 Å that are parallel in this order have a mean cosine of −1.00, and the Mn–Mn pairs at 10.07 Å that are parallel in this order have a mean cosine of −1.00.", "In a classical Monte Carlo (UppASD) the cooled state orders at 0.05 K, against 0.14 K in mean field. That state isn't the collinear order that was calculated. In one direction its order has next to no stiffness, since its layers or chains are hardly coupled or since couplings cancel, and a lone layer or chain of such spins never quite orders. So the Monte Carlo's figure is only an estimate: the temperature at which the order spreads across the finite sample that was simulated, or across one of its layers. Whether and where the real crystal orders would depend on its anisotropy and on quantum fluctuations, which are left out. The Curie–Weiss temperature is −0.14 K for these classical spins.", "The remaining notes are on the crystal's structure and ground state.", "Its volume ends 6% smaller than in the measured structure from which it began. The calculation leaves out thermal and zero-point expansion.", "The magnetic order is undecided, since the lowest states are too close to rank with confidence. The spins lie 7.3 Å or more apart and hardly couple, so they would be paramagnetic at all but the lowest temperatures."]}, "run_times": {"this_property": ["r²SCAN+rVV10 single point, 12 runs (130 atoms, spin-polarised): from 14 s (8 k-points) to 76 s (12 k-points) on 16 vCPUs, summing to 7.2 min.", "UppASD, classical Heisenberg Monte Carlo temperature scan with the model's ground state (1 spin and 2 couplings per cell, supercells of some thousands of spins): 72 s on 16 vCPUs (AMD EPYC).", "Together these used 2.3 vCPU-hours."]}}